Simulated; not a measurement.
{"formula": "C16H16N4OS", "space_group": "P-1", "property": "electric field gradients and quadrupole couplings", "method": {"name": "r²SCAN+rVV10", "program": "dft", "known_error": "In our tests on 74 crystals, 83 quadrupole couplings of various elements lay typically 10% from the measured ones, and within 25% four times in five, though small ones can be far off."}, "notes": ["The gradients are for atoms at rest. Vzz is the tensor's principal value of largest size. A coupling is the size of eQVzz/h, for the isotope's tabulated quadrupole moment Q (Stone, IAEA, INDC(NDS)-0833, 2021). A site's number counts its element's sites in the structure's order.", "Our tests had no ²H, and no ¹⁴N in a molecule. Where water or a CH₃, NH₃ or NH₄ group turns, a measured coupling is an average, and can be far smaller.", "The remaining notes are on the crystal's structure and ground state.", "In a crystal of molecules, the gap in r²SCAN+rVV10 was typically 35 to 45% narrower than by G₀W₀ in our tests."], "caution": "Some of these results are doubtful; see the notes after them.", "structure": {"cell": {"a": 6.243, "b": 9.764, "c": 13.041, "alpha": 107.53, "beta": 98.83, "gamma": 94.96}, "sites": [["C", "2i", 0.0054, 0.1524, 0.1554], ["C", "2i", 0.0698, 0.0486, 0.7354], ["C", "2i", 0.1018, 0.8575, 0.4162], ["C", "2i", 0.1018, 0.9464, 0.2076], ["C", "2i", 0.1007, 0.1527, 0.672], ["C", "2i", 0.1413, 0.0455, 0.1527], ["C", "2i", 0.1699, 0.8434, 0.789], ["C", "2i", 0.1856, 0.7166, 0.3704], ["C", "2i", 0.2067, 0.9428, 0.7349], ["C", "2i", 0.2162, 0.2631, 0.0563], ["C", "2i", 0.2183, 0.378, 0.4936], ["C", "2i", 0.2803, 0.3805, 0.8275], ["C", "2i", 0.3288, 0.474, 0.5937], ["C", "2i", 0.3121, 0.2572, 0.444], ["C", "2i", 0.3911, 0.6795, 0.4158], ["C", "2i", 0.4724, 0.5544, 0.3602], ["H", "2i", 0.0601, 0.8652, 0.496], ["H", "2i", 0.0624, 0.3952, 0.4535], ["H", "2i", 0.1143, 0.5555, 0.8625], ["H", "2i", 0.2101, 0.8649, 0.206], ["H", "2i", 0.2066, 0.1667, -0.0145], ["H", "2i", 0.225, 0.9503, 0.4285], ["H", "2i", 0.2122, 0.3587, 0.0301], ["H", "2i", 0.25, 0.1389, 0.6383], ["H", "2i", 0.2757, 0.7611, 0.79], ["H", "2i", 0.2766, 0.0385, 0.1093], ["H", "2i", 0.2608, 0.5693, 0.6353], ["H", "2i", 0.2305, 0.1811, 0.3655], ["H", "2i", 0.3423, 0.9378, 0.6913], ["H", "2i", 0.3552, 0.5687, 0.9548], ["H", "2i", 0.3684, 0.2759, 0.1146], ["H", "2i", 0.3796, 0.4841, 0.2821], ["O", "2i", 0.0309, 0.2565, 0.1074], ["N", "2i", 0.0583, 0.6283, 0.2841], ["N", "2i", 0.1169, 0.3062, 0.7422], ["N", "2i", 0.2552, 0.5165, 0.8811], ["N", "2i", 0.4975, 0.7732, 0.5123], ["S", "2i", 0.5028, 0.3045, 0.8591]], "relaxed_in": "r²SCAN+rVV10", "starting_structure": "a measured one from the Crystallography Open Database"}, "values": {"sites": {"C1": {"Vzz_1e21_V_per_m2": -3.58, "asymmetry": 0.1}, "C2": {"Vzz_1e21_V_per_m2": 1.88, "asymmetry": 0.73}, "C3": {"Vzz_1e21_V_per_m2": 1.18, "asymmetry": 0.54}, "C4": {"Vzz_1e21_V_per_m2": 2.95, "asymmetry": 0.08}, "C5": {"Vzz_1e21_V_per_m2": 3.32, "asymmetry": 0.29}, "C6": {"Vzz_1e21_V_per_m2": 1.95, "asymmetry": 0.25}, "C7": {"Vzz_1e21_V_per_m2": 1.97, "asymmetry": 0.4}, "C8": {"Vzz_1e21_V_per_m2": 2.33, "asymmetry": 0.48}, "C9": {"Vzz_1e21_V_per_m2": 3.14, "asymmetry": 0.04}, "C10": {"Vzz_1e21_V_per_m2": 4.68, "asymmetry": 0.1}, "C11": {"Vzz_1e21_V_per_m2": 2.88, "asymmetry": 0.21}, "C12": {"Vzz_1e21_V_per_m2": 2.29, "asymmetry": 0.91}, "C13": {"Vzz_1e21_V_per_m2": 3.49, "asymmetry": 0.14}, "C14": {"Vzz_1e21_V_per_m2": 3.11, "asymmetry": 0.61}, "C15": {"Vzz_1e21_V_per_m2": 2.36, "asymmetry": 0.49}, "C16": {"Vzz_1e21_V_per_m2": 3.08, "asymmetry": 0.13}, "H1": {"Vzz_1e21_V_per_m2": 2.73, "asymmetry": 0.02, "isotope": "2H", "quadrupole_coupling_size_MHz": 0.189, "highest_NQR_line_MHz": 0.143}, "H2": {"Vzz_1e21_V_per_m2": 2.93, "asymmetry": 0.06, "isotope": "2H", "quadrupole_coupling_size_MHz": 0.202, "highest_NQR_line_MHz": 0.155}, "H3": {"Vzz_1e21_V_per_m2": 3.45, "asymmetry": 0.14, "isotope": "2H", "quadrupole_coupling_size_MHz": 0.238, "highest_NQR_line_MHz": 0.187}, "H4": {"Vzz_1e21_V_per_m2": 2.77, "asymmetry": 0.07, "isotope": "2H", "quadrupole_coupling_size_MHz": 0.192, "highest_NQR_line_MHz": 0.147}, "H5": {"Vzz_1e21_V_per_m2": 2.69, "asymmetry": 0.07, "isotope": "2H", "quadrupole_coupling_size_MHz": 0.186, "highest_NQR_line_MHz": 0.143}, "H6": {"Vzz_1e21_V_per_m2": 2.71, "asymmetry": 0.02, "isotope": "2H", "quadrupole_coupling_size_MHz": 0.187, "highest_NQR_line_MHz": 0.141}, "H7": {"Vzz_1e21_V_per_m2": 2.77, "asymmetry": 0.1, "isotope": "2H", "quadrupole_coupling_size_MHz": 0.191, "highest_NQR_line_MHz": 0.148}, "H8": {"Vzz_1e21_V_per_m2": 2.67, "asymmetry": 0.04, "isotope": "2H", "quadrupole_coupling_size_MHz": 0.184, "highest_NQR_line_MHz": 0.14}, "H9": {"Vzz_1e21_V_per_m2": 2.91, "asymmetry": 0.06, "isotope": "2H", "quadrupole_coupling_size_MHz": 0.201, "highest_NQR_line_MHz": 0.154}, "H10": {"Vzz_1e21_V_per_m2": 2.91, "asymmetry": 0.08, "isotope": "2H", "quadrupole_coupling_size_MHz": 0.201, "highest_NQR_line_MHz": 0.155}, "H11": {"Vzz_1e21_V_per_m2": 2.87, "asymmetry": 0.06, "isotope": "2H", "quadrupole_coupling_size_MHz": 0.199, "highest_NQR_line_MHz": 0.152}, "H12": {"Vzz_1e21_V_per_m2": 2.79, "asymmetry": 0.07, "isotope": "2H", "quadrupole_coupling_size_MHz": 0.193, "highest_NQR_line_MHz": 0.148}, "H13": {"Vzz_1e21_V_per_m2": 2.79, "asymmetry": 0.07, "isotope": "2H", "quadrupole_coupling_size_MHz": 0.193, "highest_NQR_line_MHz": 0.148}, "H14": {"Vzz_1e21_V_per_m2": 3.18, "asymmetry": 0.18, "isotope": "2H", "quadrupole_coupling_size_MHz": 0.22, "highest_NQR_line_MHz": 0.175}, "H15": {"Vzz_1e21_V_per_m2": 2.71, "asymmetry": 0.08, "isotope": "2H", "quadrupole_coupling_size_MHz": 0.188, "highest_NQR_line_MHz": 0.145}, "H16": {"Vzz_1e21_V_per_m2": 2.88, "asymmetry": 0.05, "isotope": "2H", "quadrupole_coupling_size_MHz": 0.199, "highest_NQR_line_MHz": 0.152}, "O": {"Vzz_1e21_V_per_m2": 17.1, "asymmetry": 0.72, "isotope": "17O", "quadrupole_coupling_size_MHz": 10.6, "highest_NQR_line_MHz": 2.94}, "N1": {"Vzz_1e21_V_per_m2": -10.3, "asymmetry": 0.37, "Vzz_axis": "at 36° to its shortest bond (to C)", "isotope": "14N", "quadrupole_coupling_size_MHz": 5.11, "highest_NQR_line_MHz": 4.3}, "N2": {"Vzz_1e21_V_per_m2": -9.87, "asymmetry": 0.42, "Vzz_axis": "at 89° to its shortest bond (to C)", "isotope": "14N", "quadrupole_coupling_size_MHz": 4.88, "highest_NQR_line_MHz": 4.17}, "N3": {"Vzz_1e21_V_per_m2": -6.85, "asymmetry": 0.44, "Vzz_axis": "at 84° to the line to its nearest atom, an H", "isotope": "14N", "quadrupole_coupling_size_MHz": 3.39, "highest_NQR_line_MHz": 2.91}, "N4": {"Vzz_1e21_V_per_m2": -9.68, "asymmetry": 0.29, "Vzz_axis": "at 57° to its shortest bond (to C)", "isotope": "14N", "quadrupole_coupling_size_MHz": 4.79, "highest_NQR_line_MHz": 3.94}, "S": {"Vzz_1e21_V_per_m2": 21.3, "asymmetry": 0.61, "isotope": "33S", "quadrupole_coupling_size_MHz": 35.7, "highest_NQR_line_MHz": 18.9}}}, "ground_state": {"method": "r²SCAN+rVV10", "program": "dft", "energy_above_hull_meV_per_atom": 226, "magnetic_order": "none"}, "notes_on_the_results": {"notes": ["By Löwdin's projections, N1's p orbital along the axis of Vzz holds 1.56 electrons, and the two across it 1.09 each on average; N2's p orbital along the axis of Vzz holds 1.56 electrons, and the two across it 1.12 each on average; N4's p orbital along the axis of Vzz holds 1.62 electrons, and the two across it 1.14 each on average. These counts move charge from anions to cations, so they compare only between sites with like neighbours, and to about 0.03 electron. In our tests such counts followed large changes of a gradient, but not always those of about 10%.", "Where the asymmetry is near 1, Vzz's sign and axis say little.", "The remaining notes are on the crystal's structure and ground state.", "Its volume ends 6% smaller than in the measured structure from which it began. The calculation leaves out thermal and zero-point expansion."]}, "run_times": {"this_property": ["r²SCAN+rVV10 single point with electric field gradients (76 atoms, 72 k-points): 91 s on 16 vCPUs (Intel Xeon).", "r²SCAN+rVV10 single point (76 atoms, 72 k-points): 1.7 min on 16 vCPUs (Intel Xeon).", "Together these used 52 vCPU-minutes."]}}